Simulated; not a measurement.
{"formula": "C6H11ClNO2Rh", "space_group": "P-1", "property": "spin–orbit splittings at the band edges", "method": {"name": "r²SCAN with spin–orbit coupling", "program": "dft", "known_error": "In our tests on 11 semiconductors with no atom heavier than tellurium, r²SCAN's split-off energies were typically 5% under the measured ones (in Carrier and Wei, arXiv:cond-mat/0403409), while its gaps are usually too narrow, and its spin splittings have had only one test against measurement (Sakano et al., arXiv:1205.3005)."}, "notes": ["The bands, and so the gap, were made self-consistent with spin–orbit coupling, with no atom moved.", "The crystal has an inversion, which with time reversal keeps every level twofold, so no band's spins are split.", "Coordinates of k are in the reciprocal axes of the conventional cell.", "The remaining notes are on the crystal's structure and ground state.", "In a crystal of molecules, the gap in r²SCAN+rVV10 was typically 35 to 45% narrower than by G₀W₀ in our tests."], "structure": {"cell": {"a": 7.021, "b": 7.297, "c": 10.33, "alpha": 80.66, "beta": 83.06, "gamma": 61.49}, "sites": [["N", "2i", 0.1336, 0.261, 0.1914], ["H", "2i", 0.0582, 0.0756, 0.8522], ["H", "2i", 0.1351, 0.8183, 0.9319], ["H", "2i", 0.0931, 0.3444, 0.1003], ["H", "2i", 0.1885, 0.86, 0.7606], ["H", "2i", 0.2062, 0.9561, 0.2769], ["H", "2i", 0.2128, 0.5495, 0.2801], ["H", "2i", 0.2688, 0.9793, 0.1065], ["H", "2i", 0.2905, 0.5428, 0.1105], ["H", "2i", 0.395, 0.1518, 0.3119], ["H", "2i", 0.4667, 0.1504, 0.1423], ["H", "2i", 0.4909, 0.4414, 0.2273], ["Rh", "2i", 0.128, 0.5449, 0.6845], ["C", "2i", 0.0133, 0.7329, 0.5394], ["C", "2i", 0.0713, 0.9236, 0.8419], ["C", "2i", 0.1469, 0.0536, 0.1839], ["C", "2i", 0.3343, 0.4563, 0.2082], ["C", "2i", 0.3469, 0.2419, 0.2155], ["C", "2i", 0.3591, 0.3651, 0.5856], ["O", "2i", 0.0591, 0.1485, 0.5513], ["O", "2i", 0.4963, 0.7489, 0.4741], ["Cl", "2i", 0.2664, 0.315, 0.8772]], "relaxed_in": "r²SCAN+rVV10", "starting_structure": "a measured one from the Crystallography Open Database"}, "values": {"r²SCAN_gap_without_the_coupling_eV": 3.1, "r²SCAN_gap_with_the_coupling_eV": 3.08, "valence_top_at": "near k = (0.5, 0.54, 0.42)", "conduction_bottom_at": "near k = (0.38, 0.38, −0.13)", "valence_spin_splitting_meV": 0, "valence_spin_splitting_coefficient_α_eV_Å": 0, "conduction_spin_splitting_meV": 0, "conduction_spin_splitting_coefficient_α_eV_Å": 0}, "ground_state": {"method": "r²SCAN+rVV10", "program": "dft", "energy_above_hull_meV_per_atom": 163, "magnetic_order": "none"}, "notes_on_the_results": {"notes": ["Without the coupling, neither edge is a threefold level that lies clear of the other bands, so no split-off energy is given.", "The remaining notes are on the crystal's structure and ground state.", "Its volume ends 7% smaller than in the measured structure from which it began. The calculation leaves out thermal and zero-point expansion."]}, "run_times": {"this_property": ["r²SCAN single point, 2 runs (44 atoms): 7 s (24 k-points) and 14 s (90 k-points) on 16 vCPUs (AMD EPYC).", "r²SCAN single point with band energies, 2 runs (44 atoms, 24 k-points): 9 s (bands at 16 k-points) and 19 s (bands at 88 k-points) on 16 vCPUs (AMD EPYC).", "r²SCAN+SOC single point with band energies (44 atoms, 24 k-points, with a search for the band edges over many further k-points): 47 s on 16 vCPUs (Intel Xeon).", "Together these used 26 vCPU-minutes."]}}